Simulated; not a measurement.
{"formula": "NdAlGe2O7", "space_group": "P2_1/c", "property": "Bader charges", "method": {"name": "r²SCAN, with Bader's analysis of the density", "program": "our DFT code", "known_error": "In our tests on ten compounds of lanthanides with 4f in the core, our DFT code's charge on the lanthanide was 0.03 to 0.08 e higher than VASP's, and no other element's differed by more."}, "notes": ["Sites are numbered by element in the order of the structure's list, and are given only where an element's atoms differ by 0.05 e or more.", "A Bader charge is not an oxidation state: in a salt it's usually smaller, and in an alloy it also counts how the atoms share the space.", "Our own script averages the atoms' charges, and gives any maximum of the density on a bond between two like atoms of a non-metal or metalloid to those atoms.", "The remaining notes are on the crystal's structure and ground state.", "Nd is calculated as trivalent, with its 4f electrons held in the core, so their moment and levels are left out. Its PAW file is pslibrary's, regenerated with an added f projector that was set by agreement with VASP.", "The gap in r²SCAN is usually too narrow, but the 4f levels that are left out, above all Pr's and Tb's, can really lie inside a wide gap, and make the real one narrower still."], "values": {"mean_charges_e": {"Nd": 2.31, "Al": 2.59, "Ge": 2.49, "O": -1.41}, "charges_of_unlike_sites_e": {"O1": -1.45, "O2": -1.43, "O3": -1.44, "O4": -1.41, "O5": -1.33, "O6": -1.34, "O7": -1.47}, "mean_basin_volumes_Å3": {"Nd": 15.7, "Al": 3.5, "Ge": 7.7, "O": 14.2}}, "structure": {"cell": {"a": 7.238, "b": 6.536, "c": 12.754, "beta": 117.55}, "sites": [["Nd", "4e", 0.2363, 0.1473, 0.4741], ["Al", "4e", 0.2133, 0.103, 0.7301], ["Ge", "4e", 0.2093, 0.6571, 0.4508], ["Ge", "4e", 0.3018, 0.59, 0.7197], ["O", "4e", 0.0046, 0.6622, 0.9149], ["O", "4e", 0.1606, 0.6814, 0.1873], ["O", "4e", 0.2023, 0.051, 0.8644], ["O", "4e", 0.2237, 0.1156, 0.277], ["O", "4e", 0.2473, 0.5026, 0.5736], ["O", "4e", 0.407, 0.6763, 0.9761], ["O", "4e", 0.4283, 0.1216, 0.6979]], "relaxed_in": "r²SCAN", "starting_structure": "a calculated one from the Materials Project"}, "ground_state": {"method": "r²SCAN", "program": "our DFT code", "energy_above_hull_meV_per_atom": 0, "magnetic_order_without_4f_moments": "none"}, "run_times": {"this_property": ["Our DFT code, r²SCAN single point with Bader charges (44 atoms, 80 k-points): 36 s on 16 vCPUs (AMD EPYC)."]}}